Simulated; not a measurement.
{"formula": "Ca4Ti3O10", "space_group": "I4/mmm", "property": "effective masses", "method": {"name": "r²SCAN without spin–orbit coupling or phonons, as the bare bands' conductivity masses, averaged over each edge's carriers at 300 K", "program": "The DFT code and BoltzTraP2 26.3.1", "known_error": "In our tests against HSE06 with spin–orbit coupling, r²SCAN's mean masses were 8% off for the electrons of 12 semiconductors and 13% off for the holes of nine, which were mostly too light."}, "notes": ["A carrier's mass is the harmonic mean over directions.", "The distance to the next band is the least at one k-point, among the states within 0.1 eV of the edge.", "Values are capped at 50 mₑ. A heavier mass is only rough, and the interpolation's noise can make it far too light.", "Coordinates of k are in the reciprocal axes of the conventional cell.", "The remaining notes are on the crystal's structure and ground state.", "The gap in r²SCAN is typically 20 to 30% too narrow, by our tests."], "caution": "The crystal's structure or ground state is in some doubt; see the notes after the results.", "values": {"electron_mass_mₑ": 0.66, "electron_masses_by_direction_mₑ": {"in the ab plane": 0.44, "along c": "over 50"}, "electron_density_of_states_mass_mₑ": 1.5, "effective_density_of_conduction_states_at_300_K_per_cm3": 4.4e+19, "conduction_bottom_at": "Γ", "distance_to_the_next_conduction_band_eV": 0.01, "hole_mass_mₑ": 2.2, "hole_masses_by_direction_mₑ": {"in the ab plane": 2.6, "along c": 1.7}, "hole_density_of_states_mass_mₑ": 3.2, "effective_density_of_valence_states_at_300_K_per_cm3": 1.4e+20, "valence_top_at": "zone-boundary point k = (0.5, 0.5, 0)", "distance_to_the_next_valence_band_eV": 0.0}, "structure": {"cell": {"a": 3.847, "c": 27.157}, "sites": [["Ca", "4e", 0, 0, 0.2968], ["Ca", "4e", 0, 0, 0.4309], ["Ti", "2a", 0, 0, 0], ["Ti", "4e", 0, 0, 0.1435], ["O", "4c", 0, 0.5, 0], ["O", "4e", 0, 0, 0.0709], ["O", "4e", 0, 0, 0.2141], ["O", "8g", 0, 0.5, 0.1418]], "relaxed_in": "r²SCAN", "starting_structure": "a calculated one from the Open Quantum Materials Database"}, "ground_state": {"method": "r²SCAN", "program": "dft", "energy_above_hull_meV_per_atom": 51, "magnetic_order": "none"}, "notes_on_the_results": {"notes": ["Electrons, whose edge lies at Γ: 0.44 mₑ in the ab plane and 280 along c, with a harmonic mean of 0.66. Their density-of-states mass, with all bands and valleys, is 1.46 mₑ. At the edge's own wavevector, the next band lies 0.03 eV higher. Among the states within 0.1 eV of the edge, that vertical distance falls to about 0.01 eV.", "The remaining notes are on the crystal's structure and ground state.", "Another structure of this formula, one from the Materials Project in space group Pbca, lies 44 meV per atom below the crystal."]}, "run_times": {"this_property": ["r²SCAN single point with band energies, 2 runs (17 atoms, 49 k-points): 8 s (bands at 2 k-points) and 13 s (bands at 35 k-points) on 4 vCPUs (AMD EPYC).", "r²SCAN single point with band energies, 5 runs (17 atoms, 49 k-points): from 12 s (bands at 170 k-points) to 21 s (bands at 320 k-points) on 16 vCPUs (AMD EPYC), summing to 76 s.", "BoltzTraP2, band interpolation and Boltzmann transport (17 atoms, 11 bands, 453 irreducible k-points): 14 s on 4 vCPUs (AMD EPYC).", "Together these used 23 vCPU-minutes."]}}